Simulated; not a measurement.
{"formula": "LiMoRuGa", "space_group": "F-43m", "property": "band gap", "method": {"name": "HSE06, without phonons or spin–orbit coupling", "program": "dft", "known_error": "In our tests HSE06 closed several narrow gaps, of up to 0.3 eV, and an optical one of 0.75 eV. A zero can also be false where the real crystal has a lower symmetry."}, "values": {"band_gap_eV": 0.0}, "structure": {"cell": {"a": 6.005}, "sites": [["Li", "4a", 0, 0, 0], ["Mo", "4c", 0.25, 0.25, 0.25], ["Ru", "4b", 0.5, 0.5, 0.5], ["Ga", "4d", 0.75, 0.75, 0.75]], "relaxed_in": "r²SCAN", "starting_structure": "a calculated one from the Open Quantum Materials Database"}, "ground_state": {"method": "r²SCAN", "program": "dft", "energy_above_hull_meV_per_atom": 0, "band_gap_eV": 0.0, "magnetic_order": "none"}, "notes_on_the_results": {"notes": ["The valence and conduction bands overlap, by at least 0.25 eV."]}, "run_times": {"this_property": ["HSE06 single point with band energies (4 atoms, 7×7×7 k-mesh, bands at 4 k-points): 19 s on 16 vCPUs (Intel Xeon)."]}}